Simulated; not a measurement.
{"formula": "VNiIr", "space_group": "Cm", "property": "magnetic moments under pressure", "method": {"name": "r²SCAN, from cells of slightly less and more volume with the shape and atoms relaxed, at 0 K", "program": "dft", "known_error": "In our tests of r²SCAN on three strongly magnetic metals, the net moment's fall with pressure was within 12% of the measured one in two of them, but three times too small in YFe₂, and in 29 crystals whose d ln m/d ln V was 1 or more, another meta-GGA found no magnetic order in half, and typically differed by a factor of two in the rest."}, "notes": ["The values leave out spin–orbit coupling."], "caution": "The crystal's structure or ground state is in some doubt; see the notes after the results.", "structure": {"cell": {"a": 8.098, "b": 3.715, "c": 5.22, "beta": 106}, "sites": [["V", "2a", 0, 0, 0], ["V", "2a", 0.3156, 0, 0.6177], ["Ni", "2a", 0.3267, 0, 0.1401], ["Ni", "2a", 0.6589, 0, 0.3046], ["Ir", "2a", 0.6633, 0, 0.8186], ["Ir", "2a", 0.9884, 0, 0.4739]], "relaxed_in": "r²SCAN", "starting_structure": "a calculated one from the Alexandria database"}, "values": {"log_moment_slope_with_log_volume": 12.2, "hydrostatic_bulk_modulus_GPa": 273}, "ground_state": {"method": "r²SCAN", "program": "dft", "energy_above_hull_meV_per_atom": 36, "magnetic_order": "antiferromagnetic", "kind_of_order_is_decided_in_this_method": false}, "notes_on_the_results": {"notes": ["With 2% less and more volume (steps of 0.02 in ln V), and the shape and atoms relaxed, in the same magnetic order, the pressure changes by +5.72 and −5.19 GPa, which is a bulk modulus of 273 GPa. Each 1% of volume changes a by 0.32%, b by 0.33% and c by 0.34%, and the angles too.", "The integral of the spin density's size, which is 0.13 μB per atom, changes by −24.44% when squeezed and by +24.27% when stretched, so d ln m/d ln V is 12.18.", "The remaining notes are on the crystal's structure and ground state.", "The magnetic order is undecided, since the lowest states are too close to rank with confidence. Only some starts reach its moments, and DFT often gives such a metal moments that the real one lacks, so this one's may not be real."]}, "run_times": {"this_property": ["r²SCAN relaxation in a fixed cell, 7 runs (12 atoms, 560 k-points, spin-polarised): from 2.8 min (3 steps) to 5.9 min (4 steps) on 16 vCPUs (Intel Xeon), summing to 31 min."]}}